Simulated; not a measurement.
{"property": "core-level binding energies and their shifts (XPS)", "surface": "bare RuAl(110)", "species": "Zr(NMe2)4 (tetrakis(dimethylamido)zirconium), adsorbed whole. 2 of its N are each bonded to 1 Ru of the surface; its Zr is bonded to 1 Al of the surface; 2 of its H are each bonded to 1 Ru of the surface.", "structure_from": "r²SCAN+rVV10 in our DFT code relaxed it, after a search with a learned potential. It's the lowest structure found in which the adsorbate stays whole, and its reactions, which may lead lower, weren't searched for. In that functional it lies at -3.46 eV from the clean slab and the free adsorbate.", "series": ["Core levels after adsorption of compounds of Zr on bare RuAl(110), changing the ligands", "Core levels after adsorption of the compounds M(NMe2)4 on bare RuAl(110), changing the central atom M", "Core levels after adsorption of Zr(NMe2)4 on bare silicides and aluminides, changing the compound"], "slab": "The slab was cut from the bulk crystal, with 4 atomic layers. The lowest 2 are held at the bulk's places. Here its cell has 32 Ru, 32 Al, Zr, 8 C, 4 N and 24 H in all, on 1.00 nm², which makes 1.00 of the added species per nm².", "definition": "A binding energy is the energy that takes one electron out of that atom's core shell, with the other electrons relaxed and the nuclei held, as in the main line of an X-ray photoelectron spectrum (XPS). It counts from the Fermi level. For a shift from a gas, the clean face's work function is added. A shift is this line less the other, so that a positive one is a higher binding energy. Its initial-state part is the change in the depth of the shell's Kohn–Sham level without a hole, and its final-state part is the rest, which is negative where the hole is better screened. Satellites, multiplets and vibrations are left out.", "method": "Plane-wave PAW DFT in VASP 6.6.1, in r²SCAN, RPBE and PBEsol, all on that one structure, with a cutoff of 450 eV, real-space projectors, Gaussian smearing of 0.15 eV, a Γ-centred 3×3 mesh, and the Coulomb kernel cut off across the vacuum. The PAW files are Ru, Al_GW, Zr_sv, C, N_GW and H. Each energy is the difference of two self-consistent total energies, with and without the hole (ΔSCF). The hole is spherical and has no spin, and the rest of the core is frozen. The runs have no spin. The electron goes to the Fermi level. Our own classical correction, for a charge and its mirror image with the calculated dipole, takes out the repulsion of the hole's periodic images. Charges are Bader's, from critic2, and count the hole's own. They're only a rough guide to a shift, since a hole makes its atom's basin swell, and the border between two atoms of one element moves easily. So a species' gain of Bader electrons overstates what the hole draws from the slab, most of all where its atom is bonded to the surface. A bond here is a distance within about 0.4 Å of the sum of two covalent radii.", "scale": "The calculation gives only differences, so each functional is made to match one measured line of each element, which no shift depends on: Zr 3d5/2 at 178.8 eV from the Fermi level in zirconium (as given by the X-Ray Data Booklet); N 1s at 405.52 eV in NH3 gas (as given by Jana and Herbert, 2023); C 1s at 290.84 eV in CH4 gas (as given by Wang and Chong, 2025); Ru 3d5/2 at 280 eV from the Fermi level in ruthenium (as given by the X-Ray Data Booklet); Al 2p3/2 at 72.7 eV from the Fermi level in aluminium (as given by Preobrajenski et al., 2021).", "known_errors": "Our lab check was on faces of metals, clean and with atoms or small molecules. r²SCAN missed 19 measured shifts of the substrate's own top atoms by 0.07 eV on average, or 20% of their mean size (RPBE by 0.06 eV and PBEsol by 0.06 eV), and by 0.1 at most, and had the right sign in 15 of the 15 of 0.2 eV or more. It missed 34 binding energies by 0.20 eV on average, or 0.05% (RPBE by 0.26 eV and PBEsol by 0.27 eV), and by 0.7 at most. In a change of those from one species or surface to another it missed by 0.29 eV, or 23% of the changes' mean size. That met our own marks. It had no case like this one, with such a species on this sort of substrate, so these values' errors may be larger. A transition metal's own line in a compound is less sure: r²SCAN missed 6 measured shifts of Ti, Cr, Fe and Co between gases by 0.45 eV on average, or 18% (HSE06 by 0.30 eV). The scale of Zr, Ru and Al is set in a metallic crystal, and carries over to other materials less well. On such scales r²SCAN's binding energies of gases were off from measurements by -0.1 to +0.1 eV for Sn, -1.2 to -0.3 eV for Ti, -1.1 to -0.3 eV for Cr, +0.3 to +0.4 eV for Fe and +0.2 to +0.9 eV for Co (at most 0.3%), and no other element was tested. A distance between such a line and another element's has that error too, and shifts between like compounds should be surer. On the molecules by which we chose the PAW files, r²SCAN's shifts differed on average from those of all-electron PySCF, whose whole core relaxes, by 0.05 eV for Zr (2%; 4 molecules; 0.05 eV in the final-state part alone), 0.04 eV for N (1%; 8 molecules; 0.02 eV in the final-state part alone), 0.05 eV for C (1%; 10 molecules; 0.03 eV in the final-state part alone), 0.34 eV for Ru (5%; 3 molecules; 0.07 eV in the final-state part alone) and 0.15 eV for Al (6%; 6 molecules; 0.09 eV in the final-state part alone). In tests on Al, Cu or Ru, a line moved by 0.02 eV on average and 0.07 at most with the holes twice as far apart, at the same coverage (6 holes, in PBEsol); by 0.01 eV on average and 0.02 at most with a finer k-mesh (6 holes, in PBEsol); by 0.04 eV on average and 0.14 at most with a cutoff of 600 eV and exact projectors (6 holes, in r²SCAN). At the top of a tall species the holes' distance moved one by 0.11 eV. No thicker slab of a metal was tested. No shift of a surface species from a free molecule was checked against measurements, and such a one also has the error of the face's vacuum level. The lines are for this coverage, and include the field of the species in the other cells. In three PBEsol tests outside metals, a quarter of the coverage moved a line by 0.14 to 0.37 eV, or 14 to 27% of the species' change to the vacuum level. A line also depends on its structure: bonds 0.02 Å shorter moved one molecule's Hf 4f by 0.22 eV.", "substrate": {"about": "Its own lines are of a hole in a supercell of 128 atoms of the bulk crystal, at the slab's calculated lattice. The scales' crystals have lattices of their own, so even a pure metal's line can differ a little from the one that sets its scale.", "binding_energy_eV": {"Ru 3d5/2": {"r²SCAN": 278.67, "RPBE": 278.71, "PBEsol": 278.68}, "Al 2p3/2": {"r²SCAN": 71.62, "RPBE": 71.71, "PBEsol": 71.67}}, "clean_face's_work_function_eV": {"r²SCAN": 4.75, "RPBE": 4.58, "PBEsol": 4.8}, "work_function_with_the_species_in_r²SCAN_eV": 3.49}, "lines": [{"line": "Zr 3d5/2", "atom": "Zr1", "which_is": "Zr in Zr(NMe2)4, bonded to 4 N, and to Al of the surface", "atoms_like_it_with_itself": 1, "bond_lengths_ang": {"N": [2.08, 2.12, 2.18, 2.19], "surface Al": [3.12]}, "height_over_the_clean_face's_outermost_heavy_atom_ang": 2.8, "binding_energy_eV": {"r²SCAN": 180.02, "RPBE": 179.91, "PBEsol": 179.8}, "shifts": [{"from": "free Zr(NMe2)4's Zr bonded to 4 N", "eV": {"r²SCAN": -0.45, "RPBE": -0.54, "PBEsol": -0.33}, "initial-state_part_in_r²SCAN_eV": 1.82, "final-state_part_in_r²SCAN_eV": -2.27}], "in_r²SCAN": {"bader_charge_without_and_with_the_hole_e": [2.23, 1.97], "species'_gain_of_bader_electrons_with_the_hole": 0.93, "correction_for_the_hole's_images_already_included_eV": -0.01}}, {"line": "N 1s", "atom": "N2", "which_is": "N in Zr(NMe2)4, bonded to 2 C and Zr, and to Ru of the surface", "atoms_like_it_with_itself": 2, "bond_lengths_ang": {"C": [1.47, 1.47], "Zr": [2.18], "surface Ru": [2.21]}, "height_over_the_clean_face's_outermost_heavy_atom_ang": 2.4, "binding_energy_eV": {"r²SCAN": 398.43, "RPBE": 398.49, "PBEsol": 398.65}, "shifts": [{"from": "free Zr(NMe2)4's N bonded to 2 C and Zr", "eV": {"r²SCAN": 0.33, "RPBE": 0.28, "PBEsol": 0.43}, "initial-state_part_in_r²SCAN_eV": 2.48, "final-state_part_in_r²SCAN_eV": -2.15}], "in_r²SCAN": {"bader_charge_without_and_with_the_hole_e": [-1.22, -1.19], "species'_gain_of_bader_electrons_with_the_hole": 0.61, "correction_for_the_hole's_images_already_included_eV": -0.02}}, {"line": "C 1s", "atom": "C3", "which_is": "C in Zr(NMe2)4, bonded to 3 H and N", "atoms_like_it_with_itself": 8, "bond_lengths_ang": {"H": [1.09, 1.1, 1.1], "N": [1.47]}, "height_over_the_clean_face's_outermost_heavy_atom_ang": 2.9, "binding_energy_eV": {"r²SCAN": 285.47, "RPBE": 285.44, "PBEsol": 285.42}, "shifts": [{"from": "free Zr(NMe2)4's C bonded to 3 H and N (the mean of 8 such atoms, at 290.89 eV in r²SCAN, which lie from 290.81 to 290.98)", "eV": {"r²SCAN": -0.68, "RPBE": -0.8, "PBEsol": -0.65}, "initial-state_part_in_r²SCAN_eV": 1.52, "final-state_part_in_r²SCAN_eV": -2.2}], "in_r²SCAN": {"bader_charge_without_and_with_the_hole_e": [0.29, -0.81], "species'_gain_of_bader_electrons_with_the_hole": 0.56, "range_of_the_like_atoms'_initial-state_shifts_from_this_one_eV": [-0.49, 0.31], "correction_for_the_hole's_images_already_included_eV": -0.02}}, {"line": "N 1s", "atom": "N4", "which_is": "N in Zr(NMe2)4, bonded to 2 C and Zr", "atoms_like_it_with_itself": 1, "bond_lengths_ang": {"C": [1.45, 1.45], "Zr": [2.12]}, "height_over_the_clean_face's_outermost_heavy_atom_ang": 4.9, "doubt": "With a hole in every cell the work function is under 2 eV, so the species probably draws too many electrons. In one such test, putting the holes twice as far apart cut those by 30%, and the line by 0.11 eV. The hole draws much of an electron from the slab, although it lies over 4 Å above the surface. That state may be weak in a spectrum, whose main line would then lie higher.", "binding_energy_eV": {"r²SCAN": 397.71, "RPBE": 397.72, "PBEsol": 397.88}, "shifts": [{"from": "free Zr(NMe2)4's N bonded to 2 C and Zr", "eV": {"r²SCAN": -0.39, "RPBE": -0.49, "PBEsol": -0.33}, "initial-state_part_in_r²SCAN_eV": 1.23, "final-state_part_in_r²SCAN_eV": -1.62}], "in_r²SCAN": {"bader_charge_without_and_with_the_hole_e": [-1.26, -1.19], "species'_gain_of_bader_electrons_with_the_hole": 0.69, "correction_for_the_hole's_images_already_included_eV": -0.21}}, {"line": "N 1s", "atom": "N5", "which_is": "N in Zr(NMe2)4, bonded to 2 C and Zr", "atoms_like_it_with_itself": 1, "bond_lengths_ang": {"C": [1.43, 1.43], "Zr": [2.08]}, "height_over_the_clean_face's_outermost_heavy_atom_ang": 2.9, "binding_energy_eV": {"r²SCAN": 398.03, "RPBE": 398.04, "PBEsol": 398.21}, "shifts": [{"from": "free Zr(NMe2)4's N bonded to 2 C and Zr", "eV": {"r²SCAN": -0.07, "RPBE": -0.17, "PBEsol": -0.01}, "initial-state_part_in_r²SCAN_eV": 1.94, "final-state_part_in_r²SCAN_eV": -2.01}], "in_r²SCAN": {"bader_charge_without_and_with_the_hole_e": [-1.33, -1.24], "species'_gain_of_bader_electrons_with_the_hole": 0.61, "correction_for_the_hole's_images_already_included_eV": -0.02}}, {"line": "Ru 3d5/2", "atom": "Ru6", "which_is": "surface Ru bonded to 6 Al and 4 Ru, and to N of the species", "atoms_like_it_with_itself": 2, "bond_lengths_ang": {"Al": [2.58, 2.58, 2.58, 2.6, 2.7, 2.74], "Ru": [2.9, 3.12, 3.13, 3.14], "species N": [2.21]}, "height_over_the_clean_face's_outermost_heavy_atom_ang": 0.2, "binding_energy_eV": {"r²SCAN": 278.99, "RPBE": 279.0, "PBEsol": 278.99}, "shifts": [{"from": "the substrate's own line", "eV": {"r²SCAN": 0.33, "RPBE": 0.3, "PBEsol": 0.3}, "initial-state_part_in_r²SCAN_eV": 0.39, "final-state_part_in_r²SCAN_eV": -0.06}], "in_r²SCAN": {"bader_charge_without_and_with_the_hole_e": [-1.55, -1.41], "correction_for_the_hole's_images_already_included_eV": 0.0}}, {"line": "Al 2p3/2", "atom": "Al7", "which_is": "surface Al bonded to 6 Ru and 4 Al, and to Zr of the species", "atoms_like_it_with_itself": 1, "bond_lengths_ang": {"Ru": [2.54, 2.55, 2.6, 2.61, 2.64, 2.64], "Al": [2.85, 2.96, 2.97, 3.0], "species Zr": [3.12]}, "height_over_the_clean_face's_outermost_heavy_atom_ang": 0.0, "binding_energy_eV": {"r²SCAN": 71.8, "RPBE": 71.91, "PBEsol": 71.9}, "shifts": [{"from": "the substrate's own line", "eV": {"r²SCAN": 0.19, "RPBE": 0.21, "PBEsol": 0.23}, "initial-state_part_in_r²SCAN_eV": 0.37, "final-state_part_in_r²SCAN_eV": -0.18}], "in_r²SCAN": {"bader_charge_without_and_with_the_hole_e": [1.67, 0.19], "correction_for_the_hole's_images_already_included_eV": 0.0}}, {"line": "Ru 3d5/2", "atom": "Ru8", "which_is": "surface Ru bonded to H, 6 Al and 4 Ru", "atoms_like_it_with_itself": 2, "bond_lengths_ang": {"H": [2.05], "Al": [2.53, 2.57, 2.57, 2.58, 2.58, 2.64], "Ru": [2.97, 2.98, 2.99, 3.02]}, "height_over_the_clean_face's_outermost_heavy_atom_ang": 0.0, "binding_energy_eV": {"r²SCAN": 278.55, "RPBE": 278.58, "PBEsol": 278.58}, "shifts": [{"from": "the substrate's own line", "eV": {"r²SCAN": -0.12, "RPBE": -0.12, "PBEsol": -0.1}, "initial-state_part_in_r²SCAN_eV": -0.02, "final-state_part_in_r²SCAN_eV": -0.1}], "in_r²SCAN": {"bader_charge_without_and_with_the_hole_e": [-1.77, -1.6], "correction_for_the_hole's_images_already_included_eV": 0.0}}], "agreement_of_the_functionals": {"shifts_whose_sign_they_agree_on": 7, "shifts_whose_sign_they_disagree_on": 0, "other_shifts_within_0.1_eV_of_zero_in_one_or_more": 1, "their_mean_span": "0.12 eV, or 36% of the shifts' mean size"}, "clean_face's_top_atoms'_binding_energies_in_r²SCAN_eV": ["Ru bonded to 6 Al and 4 Ru, 0.0 Å deep: 278.53", "Al bonded to 6 Ru and 4 Al, 0.0 Å deep: 71.71", "Al bonded to 8 Ru and 6 Al, 2.1 Å deep: 71.68", "Ru bonded to 8 Al and 6 Ru, 2.1 Å deep: 278.81"], "structure": {"about": "In Å, with z along the outward normal. The atoms with lines are numbered, and the rest of the species and the slab's nearest atoms follow.", "cell_ang": [[11.907, 0.0, 0.0], [-5.954, 8.42, 0.0], [0.0, 0.0, 23.0]], "atoms": ["Zr1 0.00 0.00 0.00", "N2 -1.90 1.03 -0.35", "C3 1.93 2.34 0.16", "N4 0.00 0.34 2.09", "N5 -0.03 -2.07 0.19", "Ru6 1.55 0.65 -2.52", "Al7 -0.01 -1.41 -2.78", "Ru8 1.48 -3.59 -2.77", "C 3.16 0.35 0.10", "N 1.93 0.97 -0.37", "H 4.05 0.81 -0.39", "H 3.29 0.49 1.19", "H 3.20 -0.71 -0.13", "H 2.06 2.32 1.25", "H 1.02 2.87 -0.09", "H 2.76 2.93 -0.26", "C -1.18 -2.92 0.19", "C 1.17 -2.83 0.23", "H -1.15 -3.65 1.00", "H -2.12 -2.37 0.25", "H -1.22 -3.55 -0.76", "H 2.06 -2.20 0.35", "H 1.32 -3.43 -0.73", "H 1.16 -3.58 1.03", "C -0.01 1.62 2.79", "C 0.02 -0.71 3.09", "H -0.02 2.46 2.10", "H 0.87 1.73 3.44", "H -0.90 1.71 3.44", "H 0.02 -1.69 2.62", "H 0.90 -0.63 3.75", "H -0.87 -0.65 3.75", "C -1.98 2.40 0.15", "C -3.08 0.34 0.17", "H -2.05 2.40 1.25", "H -1.11 3.00 -0.15", "H -2.87 2.91 -0.24", "H -3.17 0.49 1.26", "H -4.00 0.74 -0.31", "H -3.06 -0.72 -0.05", "Ru -1.49 -3.59 -2.76", "Ru -1.56 0.66 -2.51", "Ru 4.45 0.64 -2.75", "Ru 1.50 -7.78 -2.77", "Al 2.96 -5.64 -2.83", "Ru -1.48 -1.46 -4.85", "Ru 1.48 -1.46 -4.85", "Al 0.00 -3.58 -4.86", "Al 2.97 -1.49 -2.82", "Al 2.97 -3.58 -4.87", "Al 0.00 2.69 -2.81", "Al 2.98 2.77 -2.84", "Al 0.00 -5.70 -2.78", "Al 2.96 0.63 -4.83", "Al -0.01 0.63 -4.78", "Al -2.96 -1.48 -2.81", "Ru 1.48 -5.69 -4.87", "Ru 4.50 -3.56 -2.79", "Ru 1.48 2.72 -4.87", "Ru -4.50 -3.56 -2.79"]}, "run_times": ["the ground state of a slab in VASP, in PBEsol and then RPBE and then r²SCAN (101 atoms): 1,086 s on 16 vCPUs (AMD EPYC).", "a core hole of a slab in VASP, in PBEsol and then RPBE and then r²SCAN, 8 runs (101 atoms): 938 to 1,947 s each on 16 vCPUs (AMD EPYC, Intel Xeon)."]}